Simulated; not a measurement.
{"formula": "Nd5Ru19P12", "space_group": "P-62m", "property": "Mössbauer parameters", "of": {"nucleus": "99Ru"}, "method": {"name": "r²SCAN", "program": "our DFT code", "known_error": "In our tests its isomer shifts missed 11 measured ones by 0.06 mm/s on average, of a range of 1.9."}, "notes": ["The parameters are for atoms at rest. Velocities are for the γ ray of 89.4 keV. The coupling is eQVzz, for the excited level's tabulated quadrupole moment Q of +231 mb (Stone, IAEA, INDC(NDS)-0833, 2021). A site's number counts its element's sites in the structure's order.", "The isomer shift is against Ru metal, from the density at the nucleus by a straight line that is fitted to the measured shifts of 11 sites. Four of those are complex ions, which we calculated in salts of our own choice. We haven't compared this nucleus's calculated couplings with measured ones. Any hyperfine field from the 4f moments of Nd is left out.", "The remaining notes are on the crystal's structure and ground state.", "Nd is calculated as trivalent, with its 4f electrons held in the core, so their moment and levels are left out. Its PAW file is pslibrary's, regenerated with an added f projector that was set by agreement with VASP."], "structure": {"cell": {"a": 12.551, "c": 4.002}, "sites": [["Nd", "2c", "1/3", "2/3", 0], ["Nd", "3g", 0.1842, 0, 0.5], ["Ru", "1a", 0, 0, 0], ["Ru", "3f", 0.5551, 0, 0], ["Ru", "3g", 0.7151, 0, 0.5], ["Ru", "6j", 0.1847, 0.8062, 0], ["Ru", "6k", 0.1241, 0.4918, 0.5], ["P", "3f", 0.3756, 0, 0], ["P", "3f", 0.8122, 0, 0], ["P", "6k", 0.1713, 0.6957, 0.5]], "relaxed_in": "r²SCAN", "starting_structure": "a calculated one from the Materials Project"}, "values": {"sites": {"Ru1": {"isomer_shift_mm_per_s": -0.14, "quadrupole_coupling_mm_per_s": 1.2, "Vzz_1e21_V_per_m2": 15.4, "asymmetry": 0, "Vzz_axis": "along c"}, "Ru2": {"isomer_shift_mm_per_s": -0.65, "quadrupole_coupling_mm_per_s": -0.7, "Vzz_1e21_V_per_m2": -9.07, "asymmetry": 0.64, "Vzz_axis": "at right angles to c (towards a neighbouring P)"}, "Ru3": {"isomer_shift_mm_per_s": -0.29, "quadrupole_coupling_mm_per_s": 0.3, "Vzz_1e21_V_per_m2": 3.84, "asymmetry": 0.37, "Vzz_axis": "at right angles to c"}, "Ru4": {"isomer_shift_mm_per_s": -0.39, "quadrupole_coupling_mm_per_s": 0.39, "Vzz_1e21_V_per_m2": 5.0, "asymmetry": 0.1, "Vzz_axis": "at right angles to c"}, "Ru5": {"isomer_shift_mm_per_s": -0.42, "quadrupole_coupling_mm_per_s": 0.23, "Vzz_1e21_V_per_m2": 2.92, "asymmetry": 0.53, "Vzz_axis": "at right angles to c"}}, "mean_isomer_shift_mm_per_s": -0.41}, "ground_state": {"method": "r²SCAN", "program": "our DFT code", "energy_above_hull_meV_per_atom": 0, "magnetic_order_without_4f_moments": "none"}, "notes_on_the_results": {"notes": ["By Löwdin's projections, Ru1's d orbitals hold 7.63 electrons, and dxy + dx²−y² − (dxz + dyz)/2 − dz² is −0.24, with z along the axis of Vzz; Ru2's d orbitals hold 7.39 electrons, and dxy + dx²−y² − (dxz + dyz)/2 − dz² is 0.00, with z along the axis of Vzz; Ru4's d orbitals hold 7.48 electrons, and dxy + dx²−y² − (dxz + dyz)/2 − dz² is −0.14, with z along the axis of Vzz. These counts move charge from anions to cations, so they compare only between sites with like neighbours, and to about 0.03 electron. A positive imbalance makes Vzz more positive, but uneven p orbitals, which aren't counted, often outweigh it."]}, "run_times": {"this_property": ["Our DFT code, r²SCAN single point with electric field gradients, 2 runs (36 atoms): 60 s (160 k-points) and 73 s (208 k-points) on 16 vCPUs.", "Our DFT code, r²SCAN single point (36 atoms, 192 k-points): 79 s on 16 vCPUs (AMD EPYC).", "Together these used 57 vCPU-minutes."]}}